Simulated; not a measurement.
{"formula": "RbKAsCl6", "space_group": "P312", "property": "orbital make-up of the electronic states", "method": {"name": "r²SCAN+rVV10, with Löwdin's projections of the states", "program": "our DFT code", "known_error": "In our tests on 61 crystals, our DFT code and VASP agreed within 0.05 eV on a centre and 1 point on a share nine times in ten, but another choice of orbitals often changes a share by 10 to 60% of itself, and typically moves a centre by 0.1 eV, or by 0.3 for an early metal's d and 0.7 for a metal's p."}, "notes": ["Our DFT code projects the states on free atoms' orbitals, made orthogonal by Löwdin's method, and our own script averages over energy, so counts and shares are approximate.", "A shell's centre is the mean energy of the middle 80% of its filled states, over all its element's atoms, and its marks are the means around their 10% and 90% points. Its count includes its share of the bonds, so a formally empty shell has one too.", "Energies are from the valence-band top, and states are counted down to −17 eV. A shell may have gaps between its marks, so its centre is a mean and needn't be a level. Weight in a distant band can pull a mark far out, and the centre too.", "The shares of the highest filled and the lowest empty state are means over any states that are degenerate with them. Those within 0.3 eV can differ, since a flatter band nearby can outweigh that state.", "The rest of the states lies in shells that aren't named, such as most elements' outer s, or in no orbital, as between the atoms. Most metals' empty p shells aren't projected on, so their neighbours' counts and shares take in part of that weight.", "These states are calculated without spin–orbit coupling, which would split Rb 4p.", "The remaining notes are on the crystal's structure and ground state.", "r²SCAN+rVV10 can choose the wrong magnetic order, or give one to a crystal that really has none."], "caution": "The crystal's structure or ground state is in some doubt; see the notes after the results.", "values": {"filled_shells": {"Rb 4p": {"electrons_per_atom": 6.0, "centre_eV": -9.54, "lower_mark_eV": -9.7, "upper_mark_eV": -9.4}, "K 3p": {"electrons_per_atom": 6.0, "centre_eV": -11.99, "lower_mark_eV": -12.0, "upper_mark_eV": -11.9}, "As 4s": {"electrons_per_atom": 1.7, "centre_eV": -10.7, "lower_mark_eV": -16.0, "upper_mark_eV": -2.2}, "As 4p": {"electrons_per_atom": 2.3, "centre_eV": null, "lower_mark_eV": null, "upper_mark_eV": -4.6}, "Cl 3p": {"electrons_per_atom": 5.5, "centre_eV": -2.05, "lower_mark_eV": -4.3, "upper_mark_eV": -1.1}}, "shares_within_0.3_eV_of_the_valence_band_top_percent": {"Cl 3p": 73, "As 4s": 24, "the rest": 3}, "shares_within_0.3_eV_of_the_conduction_band_bottom_percent": {"Cl 3p": 72, "As 4s": 25, "the rest": 3}, "shares_of_the_highest_filled_state_percent": {"Cl 3p": 73, "As 4s": 24, "the rest": 3}, "shares_of_the_lowest_empty_state_percent": {"Cl 3p": 70, "As 4s": 24, "the rest": 6}}, "structure": {"cell": {"a": 7.353, "c": 6.29}, "sites": [["Rb", "1a", 0, 0, 0], ["K", "1d", "1/3", "2/3", 0.5], ["As", "1f", "2/3", "1/3", 0.5], ["Cl", "6l", 0.4041, 0.0685, 0.7206]], "relaxed_in": "r²SCAN+rVV10", "starting_structure": "a calculated one from the Alexandria database"}, "ground_state": {"method": "r²SCAN+rVV10", "program": "our DFT code", "energy_above_hull_meV_per_atom": 117, "magnetic_order": "antiferromagnetic", "kind_of_order_is_decided_in_this_method": false}, "notes_on_the_results": {"notes": ["Part of As 4p lies far down, among the s bands, which pull its lower mark down to −14.7 eV, and can pull its centre too, which comes out at −6.58 eV, so neither is given as a value.", "The highest energy at which Rb 4p holds most of the states is −9.33 eV, and the next band begins 4.50 eV above that. The highest energy at which K 3p holds most of the states is −11.93 eV, and the next band begins 1.75 eV above that.", "The remaining notes are on the crystal's structure and ground state.", "The magnetic order is undecided, since the lowest states are too close to rank with confidence.", "The gap depends on the order: in r²SCAN+rVV10 and on the same k-points, another state, with a net moment of 1.0 μB per formula unit, has a gap that is 0.29 eV narrower.", "In r²SCAN+rVV10, a gap as narrow as this crystal's is often half the real one, or less."]}, "run_times": {"this_property": ["Our DFT code, r²SCAN+rVV10 single point with density of states (18 atoms, 75 k-points, 405-point k-mesh for the density of states, spin-polarised): 2.9 min on 16 vCPUs (Intel Xeon)."]}}